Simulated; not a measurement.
{"material": "amorphous SiO₂/largely crystalline HfO₂ with an oxide layer of Be", "family": "dipole layers between amorphous silica and largely crystalline hafnia", "design": {"dopant": "Be", "codopant": null, "share": 50}, "added_cations_1e14_per_cm2": {"Be": 7.26}, "method": "Learned potentials made this structure. NEP89 quenched the two films, and PET-MAD relaxed them, and then, with every mass set to 25 u, melted the middle of the stack at 5000 K, held it at 3200 K for 4.5 ps, cooled it to 1400 K in 9 ps and then to 100 K, and relaxed it. r²SCAN at 500 eV (PAW, Γ point, dipole correction) then relaxed it for up to 12 steps, towards 0.12 eV/Å. Atoms tagged 0 stayed where the potentials put them, and those tagged 2 moved as one body. The undoped stacks' and crystalline oxides' values were calculated beforehand in the DFT code, with the same PAW files. A threshold shift is the vacuum step of a blank, which is the same stack with a layer of HfO₂, less this stack's.", "check_against_measurements": "This method missed its check: for six elements, differences between mean shifts were 0.32 V off, where 0.25 was allowed and predicting no change gives 0.44. That supports a large change's direction, and not its size. The other quantities are unchecked. No measured shift was compared for Be.", "limits": "There is no silicon channel, gate metal or fixed charge, and the layer was put at the interface by hand. The potentials have no explicit long-range electrostatics. PET-MAD's energies favour large dipoles more than r²SCAN's do, so it probably exaggerates differences between layers. The slab's free faces can set its gap. The melt's height is fixed by an assumed volume for each oxide, which the added thickness mostly repeats.", "note": "This is one small glass. Its step scatters from glass to glass by 0.6 to 1.2 V, depending on the layer, so only the mean of many is a prediction. A state's shares are as the DFT code divides it among the atoms, and another division would give other shares.", "zero_of_the_shifts": "The blank only adds HfO₂ to HfO₂, which should shift nothing, yet its vacuum step lies 0.26 ± 0.05 V from that of the stack with no layer, for an unknown cause. So the zero of these shifts is unsure by about that much, and those from the blank were mostly more negative than the measured ones.", "threshold_shift_of_all_cells_V": {"mean": 0.151, "standard_error": 0.078, "cells": 127, "mean_from_the_stack_with_no_layer": 0.411}, "r2SCAN": {"vacuum_step_hafnia_less_silica_eV": -1.806, "slab_gap_eV": 4.062, "highest_filled_state_shares": {"O": 0.92, "Si": 0.01, "Hf": 0.05, "Be": 0.01}, "lowest_empty_state_shares": {"O": 0.4, "Si": 0.0, "Hf": 0.6, "Be": 0.0}, "threshold_shift_V": 0.126, "largest_force_left_eV_per_angstrom": 0.114, "dopants": {"Be": {"effective_coordination_number": 3.38, "oxygen_bond_angstrom": 1.592, "share_of_its_oxygens_on_Si": 0.38, "share_of_its_oxygens_on_Hf": 0.71}}, "Si_O_Si_bridges": 42, "oxygens_on_one_Si": 12, "O_O_bonds": 0}, "structure_from_the_learned_potentials": {"cell_angstrom": [10.5, 10.5, 28.0], "elements": "O O Si O O Si O Si Si O O O Si O O O O O O O O O O Si O O O O O Si Si O Si Si O O O O Si O O O O Si Si O Si Si Si O O Si Si O Si O O O Si O O O Si O Si O O Si O O O Si O O Hf O O O Hf O Hf O O O O O O Hf O O Hf O O O O O Hf O Hf O Hf O Hf O Hf Hf O Hf Hf Hf O Hf O O Hf O O Hf O Hf O Hf O O O O O O O O Hf Hf O Hf O O O O Hf O Hf O O O O O Be Be O O Be O O O Be Be Be O Be Be", "tags": "1011100100000111101111000110011001011110001000101000001011010010000110101212212112111221121111211222112222122221212121221122122111121112222112121111111111111111", "positions_angstrom": [[6.728, 7.067, 11.467], [4.267, 9.809, 8.96], [2.272, 2.676, 10.691], [0.413, 0.689, 14.898], [0.918, 2.7, 11.628], [1.011, 0.326, 6.913], [6.202, 9.382, 7.04], [6.572, 0.269, 12.098], [4.406, 6.244, 7.382], [1.91, 1.123, 5.812], [3.037, 5.492, 7.772], [6.726, 3.792, 5.352], [10.164, 8.204, 6.8], [1.075, 6.357, 10.168], [7.128, 0.39, 13.595], [3.34, 8.918, 13.189], [8.816, 3.318, 11.709], [7.624, 4.59, 7.77], [2.414, 9.062, 10.597], [4.912, 0.369, 12.272], [3.639, 2.823, 11.517], [2.456, 1.13, 10.181], [8.337, 10.475, 8.03], [10.288, 6.881, 9.342], [7.386, 8.302, 9.079], [1.979, 3.782, 9.527], [7.346, 9.507, 11.381], [5.408, 3.419, 7.634], [9.9, 5.67, 8.336], [2.025, 8.897, 12.174], [6.262, 6.627, 12.958], [10.489, 1.35, 7.618], [3.357, 1.663, 6.338], [1.308, 5.989, 11.733], [8.288, 2.269, 6.699], [0.07, 5.133, 12.343], [2.638, 5.126, 12.07], [3.117, 6.289, 14.273], [7.699, 8.077, 10.645], [9.252, 4.658, 5.848], [2.946, 2.609, 7.619], [0.332, 9.541, 6.187], [5.548, 7.702, 14.029], [2.288, 4.052, 7.948], [7.985, 3.82, 6.38], [8.599, 2.178, 9.334], [7.78, 2.753, 10.601], [4.647, 9.438, 7.419], [2.762, 10.209, 9.502], [0.233, 6.815, 6.165], [1.908, 10.267, 8.137], [6.268, 4.406, 8.623], [8.918, 1.454, 7.937], [4.84, 5.424, 6.016], [0.31, 2.274, 15.281], [10.433, 8.205, 8.414], [1.413, 7.422, 12.461], [6.697, 3.868, 10.076], [7.622, 9.087, 7.694], [9.184, 7.352, 10.515], [4.16, 0.255, 6.566], [5.475, 5.844, 8.59], [10.265, 3.536, 12.405], [4.175, 7.852, 7.172], [10.364, 5.351, 6.804], [8.543, 8.26, 6.641], [1.026, 4.237, 6.946], [3.699, 5.053, 13.331], [5.156, 5.467, 12.752], [4.233, 2.712, 5.422], [6.91, 1.576, 11.23], [5.255, 3.833, 6.037], [0.29, 4.268, 18.884], [6.757, 0.755, 22.588], [6.558, 2.581, 18.337], [6.76, 4.255, 22.597], [1.506, 0.753, 22.588], [8.941, 9.001, 17.865], [2.801, 9.496, 22.219], [8.031, 8.163, 15.409], [6.704, 5.916, 18.381], [9.527, 2.503, 20.828], [2.812, 4.107, 18.363], [0.904, 0.714, 18.739], [3.003, 7.373, 18.288], [9.198, 7.755, 22.64], [6.805, 6.002, 20.636], [6.599, 0.478, 15.484], [5.594, 4.301, 19.009], [6.802, 9.505, 20.63], [4.594, 8.179, 17.283], [0.379, 7.685, 19.03], [1.021, 5.897, 16.796], [5.817, 7.755, 18.988], [6.806, 2.511, 20.634], [8.471, 0.461, 16.024], [1.632, 9.34, 18.485], [1.554, 5.999, 20.636], [2.804, 2.499, 22.222], [6.758, 7.756, 22.589], [7.281, 9.884, 18.596], [3.347, 1.738, 17.449], [8.053, 9.502, 22.214], [4.274, 9.498, 20.828], [0.14, 0.753, 21.114], [8.054, 2.501, 22.218], [5.442, 0.831, 18.989], [8.054, 6.002, 22.221], [2.802, 5.997, 22.223], [0.139, 7.752, 21.115], [3.947, 7.749, 22.646], [3.762, 2.117, 15.422], [3.952, 4.247, 22.648], [10.339, 7.776, 14.616], [5.388, 7.749, 21.118], [9.262, 5.561, 15.483], [4.276, 5.999, 20.835], [9.565, 9.362, 15.826], [1.505, 7.749, 22.591], [0.142, 4.252, 21.118], [7.686, 4.112, 17.645], [1.896, 5.761, 18.618], [9.198, 0.749, 22.639], [9.525, 9.503, 20.822], [5.83, 2.148, 16.39], [3.946, 0.744, 22.641], [1.556, 2.509, 20.635], [8.662, 6.388, 18.208], [1.002, 10.011, 12.636], [3.408, 8.193, 15.676], [1.553, 7.236, 15.433], [5.393, 4.251, 21.122], [6.098, 9.63, 16.978], [1.522, 2.594, 18.064], [2.871, 1.156, 13.558], [4.278, 2.502, 20.834], [1.552, 9.5, 20.632], [9.201, 4.25, 22.642], [5.387, 0.749, 21.116], [5.984, 6.712, 16.618], [9.524, 4.754, 17.129], [1.509, 4.252, 22.596], [3.894, 3.728, 14.255], [9.526, 6.002, 20.832], [7.501, 6.317, 13.931], [0.941, 8.869, 16.65], [9.489, 7.65, 18.342], [3.964, 7.772, 14.221], [3.525, 9.787, 18.112], [10.27, 3.058, 13.97], [6.74, 7.252, 15.196], [4.61, 0.306, 14.955], [10.16, 2.782, 16.711], [1.82, 2.675, 15.816], [8.889, 6.832, 14.681], [4.131, 0.67, 18.191], [3.868, 1.586, 12.305], [7.954, 1.175, 18.6], [3.989, 10.342, 13.567], [1.392, 0.526, 13.643]]}, "structure_after_r2SCAN": {"cell_angstrom": [10.5, 10.5, 28.0], "elements": "O O Si O O Si O Si Si O O O Si O O O O O O O O O O Si O O O O O Si Si O Si Si O O O O Si O O O O Si Si O Si Si Si O O Si Si O Si O O O Si O O O Si O Si O O Si O O O Si O O Hf O O O Hf O Hf O O O O O O Hf O O Hf O O O O O Hf O Hf O Hf O Hf O Hf Hf O Hf Hf Hf O Hf O O Hf O O Hf O Hf O Hf O O O O O O O O Hf Hf O Hf O O O O Hf O Hf O O O O O Be Be O O Be O O O Be Be Be O Be Be", "tags": "1011100100000111101111000110011001011110001000101000001011010010000110101212212112111221121111211222112222122221212121221122122111121112222112121111111111111111", "positions_angstrom": [[6.762, 7.072, 11.391], [4.267, 9.809, 8.96], [2.302, 2.65, 10.661], [0.559, 0.727, 14.82], [0.967, 2.669, 11.624], [1.011, 0.326, 6.913], [6.202, 9.382, 7.04], [6.632, 0.276, 12.013], [4.406, 6.244, 7.382], [1.91, 1.123, 5.812], [3.037, 5.492, 7.772], [6.726, 3.792, 5.352], [10.164, 8.204, 6.8], [1.115, 6.381, 10.125], [7.238, 0.452, 13.48], [3.414, 8.919, 13.146], [8.85, 3.316, 11.698], [7.624, 4.59, 7.77], [2.441, 9.004, 10.556], [4.977, 0.329, 12.192], [3.701, 2.802, 11.427], [2.454, 1.086, 10.199], [8.337, 10.475, 8.03], [10.288, 6.881, 9.342], [7.386, 8.302, 9.079], [1.97, 3.768, 9.523], [7.434, 9.52, 11.345], [5.408, 3.419, 7.634], [9.9, 5.67, 8.336], [2.094, 8.875, 12.136], [6.378, 6.617, 12.887], [10.489, 1.35, 7.618], [3.357, 1.663, 6.338], [1.393, 5.98, 11.669], [8.288, 2.269, 6.699], [0.162, 5.116, 12.272], [2.745, 5.141, 11.981], [3.276, 6.306, 14.175], [7.747, 8.087, 10.619], [9.252, 4.658, 5.848], [2.946, 2.609, 7.619], [0.332, 9.541, 6.187], [5.681, 7.719, 13.932], [2.288, 4.052, 7.948], [7.985, 3.82, 6.38], [8.599, 2.178, 9.334], [7.797, 2.78, 10.587], [4.647, 9.438, 7.419], [2.764, 10.183, 9.491], [0.233, 6.815, 6.165], [1.908, 10.267, 8.137], [6.268, 4.406, 8.623], [8.918, 1.454, 7.937], [4.84, 5.424, 6.016], [0.454, 2.307, 15.216], [10.433, 8.205, 8.414], [1.504, 7.393, 12.448], [6.719, 3.903, 10.082], [7.622, 9.087, 7.694], [9.222, 7.356, 10.523], [4.16, 0.255, 6.566], [5.475, 5.844, 8.59], [10.314, 3.534, 12.365], [4.175, 7.852, 7.172], [10.364, 5.351, 6.804], [8.543, 8.26, 6.641], [1.026, 4.237, 6.946], [3.818, 5.067, 13.228], [5.292, 5.443, 12.678], [4.233, 2.712, 5.422], [6.901, 1.596, 11.156], [5.255, 3.833, 6.037], [0.543, 4.391, 18.744], [7.05, 0.865, 22.425], [6.8, 2.689, 18.168], [7.053, 4.364, 22.435], [1.799, 0.863, 22.426], [9.172, 9.081, 17.728], [3.094, 9.605, 22.056], [8.177, 8.218, 15.297], [6.963, 6.012, 18.225], [9.82, 2.613, 20.666], [3.04, 4.241, 18.143], [1.133, 0.809, 18.617], [3.258, 7.5, 18.235], [9.492, 7.865, 22.478], [7.098, 6.111, 20.473], [6.756, 0.576, 15.36], [5.854, 4.406, 18.858], [7.095, 9.614, 20.468], [4.804, 8.26, 17.157], [0.628, 7.782, 18.866], [1.219, 6.024, 16.638], [6.101, 7.872, 18.831], [7.099, 2.621, 20.471], [8.628, 0.535, 15.885], [1.865, 9.444, 18.312], [1.847, 6.109, 20.473], [3.097, 2.608, 22.059], [7.051, 7.866, 22.427], [7.505, 9.974, 18.426], [3.559, 1.842, 17.348], [8.346, 9.611, 22.052], [4.567, 9.607, 20.666], [0.433, 0.862, 20.952], [8.347, 2.611, 22.056], [5.678, 0.932, 18.829], [8.347, 6.112, 22.058], [3.096, 6.106, 22.061], [0.432, 7.862, 20.952], [4.24, 7.859, 22.483], [3.924, 2.157, 15.319], [4.245, 4.357, 22.485], [10.458, 7.86, 14.482], [5.681, 7.859, 20.956], [9.482, 5.612, 15.312], [4.569, 6.109, 20.673], [9.727, 9.434, 15.687], [1.799, 7.858, 22.428], [0.436, 4.362, 20.956], [7.918, 4.213, 17.474], [2.131, 5.883, 18.446], [9.491, 0.859, 22.477], [9.818, 9.613, 20.66], [6.007, 2.248, 16.246], [4.239, 0.854, 22.479], [1.849, 2.618, 20.472], [8.917, 6.481, 18.046], [1.083, 10.007, 12.58], [3.586, 8.209, 15.59], [1.698, 7.324, 15.237], [5.686, 4.361, 20.96], [6.295, 9.708, 16.834], [1.747, 2.703, 17.954], [2.979, 1.144, 13.471], [4.572, 2.611, 20.672], [1.845, 9.61, 20.469], [9.495, 4.36, 22.479], [5.681, 0.859, 20.953], [6.172, 6.768, 16.487], [9.76, 4.852, 16.975], [1.802, 4.361, 22.434], [4.009, 3.734, 14.13], [9.819, 6.112, 20.669], [7.648, 6.346, 13.829], [1.141, 8.956, 16.482], [9.744, 7.74, 18.187], [4.114, 7.782, 14.142], [3.749, 9.899, 17.926], [10.347, 3.083, 13.934], [6.901, 7.304, 15.082], [4.752, 0.337, 14.869], [10.354, 2.853, 16.648], [1.982, 2.706, 15.696], [9.04, 6.902, 14.569], [4.368, 0.767, 18.04], [3.935, 1.547, 12.191], [8.172, 1.266, 18.425], [4.085, 10.348, 13.51], [1.506, 0.542, 13.553]]}, "run_times": ["melt and quench of 2 cells with the learned potential PET-MAD, 64 runs (160 atoms): 2,552 to 5,423 s each on 4 vCPUs (AMD EPYC, Intel Xeon).", "r²SCAN relaxation, 127 runs (160 atoms): 100 to 763 s each on 16 vCPUs (AMD EPYC, Intel Xeon).", "HSE06 single point, 4 runs (160 atoms): 381 to 795 s each on 16 vCPUs (AMD EPYC, Intel Xeon)."]}